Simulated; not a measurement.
{"formula": "Ti2NbSb", "space_group": "P4/mmm", "property": "relaxed structure and formation energy", "method": {"name": "r²SCAN", "program": "dft", "known_error": "On compounds other than oxides and halides in our tests, it missed measured formation enthalpies by 0.06 eV per atom and volumes by 1.6% on average. Its competing phases and elements may have used any of our builds. Put on one zero, their energies agreed within 0.13 meV per atom in nine of ten, but about one magnetic run in fifty ended in another state."}, "notes": ["A learned potential took the relaxation's first steps, and DFT finished it. No distortion of lower symmetry was looked for, except any that an order of spins or orbitals brings, so the crystal may be unstable against one.", "The values with spin–orbit coupling rest on a further run, with no atom moved and the spins started along c. All the others leave it out.", "The hull is built from a list of measured and predicted phases of these elements, in the same method. Most of those were relaxed by a learned potential and then loosely by DFT, which in a few left the potential's cell as it was.", "In our tests the cohesive energies of 22 transition metals missed by 0.4 eV per atom on average, and a compound carries its elements' errors in proportion.", "The states at the Fermi level are averaged over about 0.1 eV.", "The formation energy is relative to ω-Ti (lower in r²SCAN than its usual form), bcc Nb and rhombohedral Sb."], "caution": "Some of these results are doubtful; see the notes after them.", "values": {"formation_energy_eV_per_atom": -0.395, "energy_above_hull_meV_per_atom": 22, "cohesive_energy_eV_per_atom": 4.98, "band_gap_eV": 0.0, "states_at_fermi_level_per_eV_per_atom": 0.7, "unenhanced_sommerfeld_coefficient_mJ_per_K2_per_mol_of_atoms": 1.65, "density_g_per_cm3": 7.11, "volume_Å3_per_atom": 18.12, "magnetic_order": "ferromagnetic", "kind_of_order_is_decided_in_this_method": false, "net_moment_μB_per_formula_unit": 0.23, "formation_energy_with_spin_orbit_eV_per_atom": -0.394, "band_gap_with_spin_orbit_eV": 0.0, "states_at_fermi_level_with_spin_orbit_per_eV_per_atom": 0.7, "dimensions_of_bonding": 3, "is_polar": false, "nearest_neighbours_Å": {"Ti–Nb": 2.86, "Ti–Sb": 2.9}, "neighbours": {"Ti": "4 Nb at 2.86 Å, 4 Sb at 2.90 Å and 6 Ti (1 at 2.91, 1 at 3.06 and 4 at 3.48 Å)", "Nb": "8 Ti at 2.86 Å, 2 Sb at 2.99 Å and 4 Nb at 3.48 Å", "Sb": "8 Ti at 2.90 Å and 2 Nb at 2.99 Å"}, "shortest_distances_of_other_pairs_Å": {"Sb–Sb": 3.48}, "lowest_mixture_of_other_formulas": [{"formula": "Ti3Sb", "space_group": "Pm-3n", "share_of_atoms": 0.667, "formation_energy_eV_per_atom": -0.444, "structure_is_from": "the Materials Project"}, {"formula": "Nb3Sb", "space_group": "Pm-3n", "share_of_atoms": 0.333, "formation_energy_eV_per_atom": -0.364, "structure_is_from": "the Materials Project"}], "energy_above_that_mixture_meV_per_atom": 22}, "structure": {"cell": {"a": 3.483, "c": 5.973}, "sites": [["Ti", "2g", 0, 0, 0.2438], ["Nb", "1c", 0.5, 0.5, 0], ["Sb", "1d", 0.5, 0.5, 0.5]], "relaxed_in": "r²SCAN", "before_relaxation": {"source": "a calculated one from the Open Quantum Materials Database", "space_group": "P4/mmm", "cell": {"a": 3.483, "c": 5.982}, "sites": [["Ti", "2g", 0, 0, 0.2424], ["Nb", "1c", 0.5, 0.5, 0], ["Sb", "1d", 0.5, 0.5, 0.5]]}}, "notes_on_the_results": {"notes": ["Another structure of this formula, one from OQMD in space group Ama2, lies 17 meV per atom below the crystal. That structure has a formation energy of −0.412 eV per atom and 18.0 Å³ per atom, and is listed with 8 atoms in its primitive cell. On its own mesh of k-points, that structure's gap is zero in r²SCAN (a full calculation may find another magnetic order, and a gap that differs by about 1 eV).", "The magnetic order is undecided, since the lowest states are too close to rank with confidence. DFT often gives a metal weak moments that the real one lacks, so this one's may not be real."]}, "run_times": {"relaxation_and_ground_state": ["The learned potential PET-MAD, first guess at the structure, which DFT may not use (4 atoms): 17 s on 4 vCPUs (AMD EPYC).", "r²SCAN single point, 11 runs: from 5 s (4 atoms, 392 k-points, light settings) to 28 s (8 atoms, 196 k-points, spin-polarised, light settings) on 4 vCPUs (AMD EPYC), summing to 2.5 min.", "r²SCAN relaxation (4 atoms, 512 k-points, 5 steps): 9 s on 4 vCPUs (AMD EPYC).", "r²SCAN relaxation, 3 runs (4 atoms, 2,904 k-points, 5 steps): from 12 s to 17 s (spin-polarised) on 16 vCPUs (AMD EPYC), summing to 46 s.", "r²SCAN single point with band energies (4 atoms, 2,904 k-points, bands at 270 k-points, spin-polarised): 12 s on 16 vCPUs (AMD EPYC).", "r²SCAN single point with density of states (4 atoms, 2,000 k-points, spin-polarised): 23 s on 4 vCPUs (AMD EPYC).", "r²SCAN+SOC single point with density of states (4 atoms, 2,000 k-points): 31 s on 16 vCPUs (AMD EPYC).", "Together these used 37 vCPU-minutes."]}}